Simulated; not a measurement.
{"formula": "PuTe", "space_group": "Fm-3m", "property": "plasma frequency and Fermi velocity", "method": {"name": "r²SCAN+rVV10", "program": "The DFT code and BoltzTraP2 26.3.1", "known_error": "In our tests on 28 metals, its plasma frequencies missed the measured ones by 13% in the median and were mostly too high, most of all in the magnets Fe and FeSn, at 1.7 and 2.6 times the measured."}, "notes": ["BoltzTraP2 interpolated the bands from 3496 irreducible k-points. The sums over the Fermi surface are at 300 K, without spin–orbit coupling, averaged over magnetic domains. The plasma frequency is Drude's, unscreened. All electrons are taken to have one mean free path λ, which isn't calculated. Correlations that make electrons heavier are left out.", "In reality an actinide's 5f bands are much changed by spin–orbit coupling and by correlation, which are left out, so these figures are only a rough guide wherever those bands reach the Fermi level.", "These are the figures of the magnetic order that is given, and can change much with that order.", "The remaining notes are on the crystal's structure and ground state.", "A partly filled 5f shell has several states in r²SCAN, and a calculation can end in one that is up to 0.1 eV per atom above the lowest, with another gap and another ranking of the magnetic orders. In our tests, r²SCAN's volumes for metals with moments on plutonium ran from 6% too small to 10% too large.", "The ground state's moments on plutonium are the spins alone, without the orbital moments that spin–orbit coupling brings. The real moments on plutonium, and their order, may be quite different, and in many such metals they vanish.", "DFT can miss strong correlation in the 5f bands of plutonium, so the real states at the Fermi level may be quite different.", "r²SCAN+rVV10 can give a metal moments that are too large, or that the real one lacks, and can choose the wrong order."], "caution": "The crystal's structure or ground state is in some doubt; see the notes after the results.", "structure": {"cell": {"a": 6.293}, "sites": [["Pu", "4a", 0, 0, 0], ["Te", "4b", 0.5, 0.5, 0.5]], "relaxed_in": "r²SCAN+rVV10", "starting_structure": "a measured one from the Crystallography Open Database"}, "values": {"plasma_frequency_eV": 2.07, "rms_fermi_velocity_1e5_m_per_s": 2.05, "resistivity_times_mean_free_path_1e-16_ohm_m2": 28.0}, "ground_state": {"method": "r²SCAN+rVV10", "program": "dft", "energy_above_hull_meV_per_atom": 0, "magnetic_order": "antiferromagnetic"}, "notes_on_the_results": {"notes": ["The remaining notes are on the crystal's structure and ground state.", "Its volume ends 7% larger than in the measured structure from which it began, which is beyond the usual error.", "A distortion to a lower symmetry strains the crystal by up to 2.8%, which is averaged out in the structure that is given."]}, "run_times": {"this_property": ["r²SCAN+rVV10 single point with band energies, 9 runs (4 atoms, 1,800 k-points, spin-polarised): from 44 s (bands at 457 k-points) to 92 s (bands at 1,165 k-points) on 16 vCPUs (AMD EPYC), summing to 11 min.", "BoltzTraP2, band interpolation and Boltzmann transport, 3 runs (4 atoms, 10 bands): from 5 s (168 irreducible k-points) to 6 s (1,166 irreducible k-points) on 4 vCPUs (AMD EPYC), summing to 17 s.", "BoltzTraP2, band interpolation and Boltzmann transport (4 atoms, 10 bands, 3,496 irreducible k-points): 57 s on 32 vCPUs (AMD EPYC).", "Together these used 3.4 vCPU-hours."]}}